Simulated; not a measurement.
{"formula": "Sr3N2", "space_group": "Ia-3", "property": "relaxed structure and formation energy", "method": {"name": "r²SCAN", "program": "dft", "known_error": "On compounds other than oxides and halides in our tests, it missed measured formation enthalpies by 0.06 eV per atom and volumes by 1.6% on average. Its competing phases and elements may have used any of our builds. Put on one zero, their energies agreed within 0.13 meV per atom in nine of ten, but about one magnetic run in fifty ended in another state."}, "notes": ["A learned potential took the relaxation's first steps, and DFT finished it. No distortion of lower symmetry was looked for, except any that an order of spins or orbitals brings, so the crystal may be unstable against one.", "The hull is built from a list of measured and predicted phases of these elements, in the same method. Most of those were relaxed by a learned potential and then loosely by DFT, which in a few left the potential's cell as it was.", "A label such as N1 counts that element's sites, in the structure's order.", "The formation energy is relative to fcc Sr (ferromagnetic in r²SCAN, unlike the real metal; the moments lower that metal by about 8 meV per Sr atom) and N₂ molecules.", "The relaxed crystal is itself among the listed phases, one from the Materials Project."], "structure": {"cell": {"a": 12.257}, "sites": [["Sr", "48e", 0.095, 0.1395, 0.6331], ["N", "8a", 0, 0, 0], ["N", "24d", 0.2933, 0, 0.25]], "relaxed_in": "r²SCAN", "before_relaxation": {"source": "a calculated one from the Materials Project", "space_group": "Ia-3", "cell": {"a": 12.352}, "sites": [["Sr", "48e", 0.094, 0.139, 0.6339], ["N", "8a", 0, 0, 0], ["N", "24d", 0.2944, 0, 0.25]]}}, "values": {"formation_energy_eV_per_atom": -0.661, "energy_above_hull_meV_per_atom": 20, "cohesive_energy_eV_per_atom": 3.65, "band_gap_eV": 0.71, "gap_is_direct": true, "least_direct_gap_eV": 0.71, "density_g_per_cm3": 4.2, "volume_Å3_per_atom": 23.02, "magnetic_order": "none", "dimensions_of_bonding": 3, "is_polar": false, "nearest_neighbours_Å": {"Sr–N": 2.62}, "neighbours": {"Sr": "4 N at 2.62 to 2.65 Å [SrN₄, with angles of 98 to 128°]", "N1": "6 Sr at 2.63 Å", "N2": "6 Sr (2 at 2.62, 2 at 2.64 and 2 at 2.65 Å)"}, "shortest_distances_of_other_pairs_Å": {"Sr–Sr": 3.38}, "lowest_mixture_of_other_formulas": [{"formula": "Sr2N", "space_group": "R-3m", "share_of_atoms": 0.6, "formation_energy_eV_per_atom": -0.683, "structure_is_from": "the Materials Project"}, {"formula": "SrN", "space_group": "C2/m", "share_of_atoms": 0.4, "formation_energy_eV_per_atom": -0.679, "structure_is_from": "the Materials Project"}], "energy_above_that_mixture_meV_per_atom": 20}, "measured": ["Measured on Sr3N2 (phase not stated): formation enthalpy -93.5 kcal/mol, or -0.811 eV/atom (298 K).", "Measured on Sr3N2 (phase not stated): formation enthalpy -93.4 kcal/mol (298 K)."], "notes_on_the_results": {"notes": ["Through its 4 N, Sr shares edges with 4 Sr, and corners with 12 Sr (Sr–N–Sr 85 to 180°).", "Another structure of this formula, one built by analogy with a form of Ca₃N₂, in space group R-3c, lies 17 meV per atom above the crystal.", "No moments survive from a start with parallel spins.", "The band gap is direct, at Γ.", "At its size, the gap in r²SCAN is typically 20 to 40% too narrow, by our tests, and can be under half the real one."]}, "run_times": {"relaxation_and_ground_state": ["The learned potential PET-MAD, first guess at the structure, which DFT may not use (40 atoms): 16 s on 4 vCPUs (Intel Xeon).", "r²SCAN single point, 2 runs (40 atoms): 18 s (4×4×4 k-mesh) and 39 s (3×3×3 k-mesh, spin-polarised) on 4 vCPUs.", "r²SCAN relaxation (40 atoms, 3×3×3 k-mesh, 4 steps): 18 s on 4 vCPUs (AMD EPYC 9R45).", "r²SCAN single point with band energies (40 atoms, 3×3×3 k-mesh, bands at 25 k-points): 3 s on one H100 GPU.", "r²SCAN single point with band energies (40 atoms, 3×3×3 k-mesh, bands at 2 k-points): 15 s on 4 vCPUs (Intel Xeon 6975P-C).", "Together these used 7.1 vCPU-minutes and 3 s of an H100."]}}